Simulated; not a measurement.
{"formula": "Ca2YPt2", "space_group": "P4/mbm", "property": "relaxed structure and formation energy", "method": {"name": "r²SCAN", "program": "our DFT code", "known_error": "On alloys and other crystals with few anions or none in our tests, it missed measured formation enthalpies by 0.05 eV per atom and volumes by 1.5% on average. Its competing phases and elements may have used any of our builds. Put on one zero, their energies agreed within 0.13 meV per atom in nine of ten, but about one magnetic run in fifty ended in another state."}, "notes": ["A learned potential took the relaxation's first steps, and DFT finished it. No distortion of lower symmetry was looked for, except any that an order of spins or orbitals brings, so the crystal may be unstable against one.", "The values with spin–orbit coupling rest on a further run, with no atom moved. All the others leave it out. In our tests on six compounds, our DFT code and VASP differed by 0.01 eV per atom on average in the coupling's effect on the formation energy.", "The hull is built from a list of measured and predicted phases of these elements, in the same method. Most of those were relaxed by a learned potential and then loosely by DFT, which in a few left the potential's cell as it was.", "In our tests the cohesive energies of 22 transition metals missed by 0.4 eV per atom on average, and a compound carries its elements' errors in proportion.", "The states at the Fermi level are averaged over about 0.1 eV.", "The formation energy is relative to fcc Ca, hcp Y (ferromagnetic in r²SCAN, unlike the real metal; the moments lower that metal by about 40 meV per Y atom) and fcc Pt.", "Our list of phases has no other structure of this formula, so none was compared."], "structure": {"cell": {"a": 7.428, "c": 4.4}, "sites": [["Ca", "4g", 0.1653, 0.6653, 0], ["Y", "2b", 0, 0, 0.5], ["Pt", "4h", 0.369, 0.869, 0.5]], "relaxed_in": "r²SCAN", "before_relaxation": {"source": "a calculated one from the Alexandria database", "space_group": "P4/mbm", "cell": {"a": 7.474, "c": 4.409}, "sites": [["Ca", "4g", 0.1651, 0.6651, 0], ["Y", "2b", 0, 0, 0.5], ["Pt", "4h", 0.3681, 0.8681, 0.5]]}}, "values": {"formation_energy_eV_per_atom": -0.935, "energy_above_hull_meV_per_atom": 96, "cohesive_energy_eV_per_atom": 4.86, "band_gap_eV": 0.0, "states_at_fermi_level_per_eV_per_atom": 0.71, "unenhanced_sommerfeld_coefficient_mJ_per_K2_per_mol_of_atoms": 1.68, "density_g_per_cm3": 7.65, "volume_Å3_per_atom": 24.28, "magnetic_order": "none", "formation_energy_with_spin_orbit_eV_per_atom": -0.898, "band_gap_with_spin_orbit_eV": 0.0, "states_at_fermi_level_with_spin_orbit_per_eV_per_atom": 0.64, "dimensions_of_bonding": 3, "is_polar": false, "nearest_neighbours_Å": {"Pt–Pt": 2.75, "Y–Pt": 2.91, "Ca–Pt": 3.07}, "neighbours": {"Ca": "6 Pt (2 at 3.07 and 4 at 3.12 Å), 1 Ca at 3.47 Å and 4 Y at 3.54 Å", "Y": "4 Pt at 2.91 Å and 8 Ca at 3.54 Å [distorted cuboctahedron]", "Pt": "1 Pt at 2.75 Å, 2 Y at 2.91 Å and 6 Ca (2 at 3.07 and 4 at 3.12 Å)"}, "lowest_mixture_of_other_formulas": [{"formula": "Ca7Pt3", "space_group": "Pnma", "share_of_atoms": 0.4, "formation_energy_eV_per_atom": -0.769, "structure_is_by_analogy": true}, {"formula": "YPt", "space_group": "Pnma", "share_of_atoms": 0.4, "formation_energy_eV_per_atom": -1.351, "structure_is_from": "the Materials Project"}, {"formula": "Ca3Pt2", "space_group": "R-3", "share_of_atoms": 0.2, "formation_energy_eV_per_atom": -0.911, "structure_is_from": "the Materials Project"}], "energy_above_that_mixture_meV_per_atom": 96}, "notes_on_the_results": {"notes": ["No lower state came from starting with parallel spins."]}, "run_times": {"relaxation_and_ground_state": ["The learned potential PET-MAD, first guess at the structure, which DFT may not use (10 atoms): 16 s on 4 vCPUs (Intel Xeon).", "Our DFT code, r²SCAN single point, 5 runs (10 atoms): from 14 s (128 k-points, light settings) to 24 s (45 k-points, spin-polarised) on 4 vCPUs (Intel Xeon), summing to 98 s.", "Our DFT code, r²SCAN relaxation (10 atoms, 160 k-points, 4 steps): 11 s on 16 vCPUs (Intel Xeon).", "Our DFT code, r²SCAN single point with band energies (10 atoms, 180 k-points, bands at 118 k-points): 9 s on 16 vCPUs (AMD EPYC).", "Our DFT code, r²SCAN single point with density of states (10 atoms, 108 k-points, 864-point k-mesh for the density of states): 28 s on 4 vCPUs (Intel Xeon).", "Our DFT code, r²SCAN+SOC single point with density of states (10 atoms, 108 k-points, 864-point k-mesh for the density of states): 20 s on 16 vCPUs (AMD EPYC).", "Together these used 20 vCPU-minutes."]}}